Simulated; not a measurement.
{"series": "Zn through sheets with one metal vacancy", "what_changes": "the sheet", "about": "These values are gathered from the members' own records, and the series may have further members that aren't given here. A pair of members is compared in the methods that have both. The methods disagree on it if two put it in opposite orders, each by more than any stated margin, and it's otherwise too close to tell if one is within that margin. Signs are counted likewise. A percentage is null where the mean size is within the margin. Agreement between methods doesn't show that they're right.", "quantities": [{"quantity": "the barrier for one neutral atom to pass through, from where it lands on the upper face (0 where it falls into the opening; a low one can hide a deep trap, as it leaves out the energy to get away), in eV", "methods_and_checks": ["Plane-wave PAW DFT in our DFT code, on a neutral, free-standing sheet. r²SCAN+rVV10 (in TaS₂ and NbS₂, rev-vdW-DF2) relaxed the minima and paths, which the learned potential PET-MAD-S 1.6 proposed, and the other functionals are single points at its structures. The barriers are unchecked, as we found no measured one for a metal's passage through a known opening. Against related measurements, mostly on supported sheets or bulk crystals, r²SCAN+rVV10 missed two of our marks. Taking a top under the free atom's energy plus 0.3 eV as passable, it gave 4 of 5 reported outcomes (3 of them inferred with DFT's help), but not the only one that was blocked, Au at bilayer silica. For K on graphene it gave a binding 46% (0.46 eV) stronger, and a height just over 7% lower, than those on graphite, against marks of 25% and 7%. It met our marks on 6 bond lengths in graphene's holes (1.2% off on average; 4 are EXAFS fits of N-doped carbon powders) and on adatoms' sites and magnetism (5 of 6 right, but not Co's site). The search can miss a lower path or minimum. A second one, with other random starts and twice the effort, moved 5 of 58 random cases' barriers by over 0.1 eV: one down by 0.4 eV (53%), and four up by 8 to 14%. Another learned potential led DFT to a barrier over 0.1 eV lower in 2 of 27 (by 4 to 5%), and to such a deeper minimum in 1 of 28 (by 7% of its binding). Cells about twice as large moved 10 barriers by 0.05 eV on average (1.5% of their mean, but 45% of the smallest), and their binding energies by up to 7%, though the cases that depend most on the k-mesh weren't among them. In 4 cases VASP, on the same structures, differed by up to 0.02 eV in the barrier (at most 8%) and up to 0.13 eV in the binding energy (29% of that one)."], "members": [{"member": "monolayer 1H-MoSe₂", "note": "In r²SCAN+rVV10 the opening holds the atom 3.1 eV more tightly than the perfect sheet does, so getting away costs more than passing.", "r²SCAN+rVV10": 0.0, "HSE06+rVV10": 0.0, "rev-vdW-DF2": 0.0, "RPBE": 0.0}, {"member": "monolayer 1H-MoS₂", "note": "From above the atom relaxes as far as it does from below, so no barrier was found on the way in. What holds it back is the depth of its minimum. In r²SCAN+rVV10 the opening holds the atom 3.6 eV more tightly than the perfect sheet does, so getting away costs more than passing.", "r²SCAN+rVV10": 0.0}, {"member": "monolayer 1H-MoTe₂", "note": "A trap lies on the path, out of which the atom has to climb about 2.2 eV in r²SCAN+rVV10, more than the barrier from above.", "r²SCAN+rVV10": 0.41, "HSE06+rVV10": 0.37, "RPBE": 0.05}, {"member": "monolayer 1H-TaS₂", "note": "A trap lies on the path, out of which the atom has to climb about 0.9 eV in rev-vdW-DF2, more than the barrier from above. In rev-vdW-DF2 the opening holds the atom 2.4 eV more tightly than the perfect sheet does, so getting away costs more than passing.", "rev-vdW-DF2": 0.16, "RPBE": 0.23}, {"member": "monolayer 1H-WSe₂", "note": "From above the atom relaxes as far as it does from below, so no barrier was found on the way in. What holds it back is the depth of its minimum. In r²SCAN+rVV10 the opening holds the atom 3.0 eV more tightly than the perfect sheet does, so getting away costs more than passing.", "r²SCAN+rVV10": 0.0}, {"member": "monolayer 1H-WS₂", "note": "From above the atom relaxes as far as it does from below, so no barrier was found on the way in. What holds it back is the depth of its minimum. In r²SCAN+rVV10 the opening holds the atom 3.3 eV more tightly than the perfect sheet does, so getting away costs more than passing.", "r²SCAN+rVV10": 0.0}, {"member": "monolayer 1T-PtSe₂", "note": "A trap lies on the path, out of which the atom has to climb about 2.5 eV in r²SCAN+rVV10, more than the barrier from above. On the way from below the atom meets a trap, out of which it has to climb about 2.6 eV in r²SCAN+rVV10, more than the barrier from that side. The highest hop stays outside the sheet, on one face, so the crossing itself is easier than the barrier. A negative barrier means that those single points put the top's structure under the landing's, so that they show no barrier at that structure. In r²SCAN+rVV10 the opening holds the atom 3.5 eV more tightly than the perfect sheet does, so getting away costs more than passing. The finer k-mesh moved r²SCAN+rVV10's binding energy from 3.51 to 3.80 eV, so it probably depends on the cell's size too. The finer k-mesh moved r²SCAN+rVV10's barrier from 0.16 to -0.06 eV, so it probably depends on the cell's size too.", "r²SCAN+rVV10": -0.06, "HSE06+rVV10": -0.05, "rev-vdW-DF2": 0.04, "RPBE": 0.05}]}, {"quantity": "the atom's binding energy in the deepest minimum that was found at the opening with the sheet's atoms in their places, from the free atom (positive where it binds), in eV", "methods_and_checks": ["Plane-wave PAW DFT in our DFT code, on a neutral, free-standing sheet. r²SCAN+rVV10 (in TaS₂ and NbS₂, rev-vdW-DF2) relaxed the minima and paths, which the learned potential PET-MAD-S 1.6 proposed, and the other functionals are single points at its structures. The barriers are unchecked, as we found no measured one for a metal's passage through a known opening. Against related measurements, mostly on supported sheets or bulk crystals, r²SCAN+rVV10 missed two of our marks. Taking a top under the free atom's energy plus 0.3 eV as passable, it gave 4 of 5 reported outcomes (3 of them inferred with DFT's help), but not the only one that was blocked, Au at bilayer silica. For K on graphene it gave a binding 46% (0.46 eV) stronger, and a height just over 7% lower, than those on graphite, against marks of 25% and 7%. It met our marks on 6 bond lengths in graphene's holes (1.2% off on average; 4 are EXAFS fits of N-doped carbon powders) and on adatoms' sites and magnetism (5 of 6 right, but not Co's site). The search can miss a lower path or minimum. A second one, with other random starts and twice the effort, moved 5 of 58 random cases' barriers by over 0.1 eV: one down by 0.4 eV (53%), and four up by 8 to 14%. Another learned potential led DFT to a barrier over 0.1 eV lower in 2 of 27 (by 4 to 5%), and to such a deeper minimum in 1 of 28 (by 7% of its binding). Cells about twice as large moved 10 barriers by 0.05 eV on average (1.5% of their mean, but 45% of the smallest), and their binding energies by up to 7%, though the cases that depend most on the k-mesh weren't among them. In 4 cases VASP, on the same structures, differed by up to 0.02 eV in the barrier (at most 8%) and up to 0.13 eV in the binding energy (29% of that one)."], "members": [{"member": "monolayer 1H-MoSe₂", "r²SCAN+rVV10": 3.3, "HSE06+rVV10": 3.5, "rev-vdW-DF2": 2.43, "RPBE": 1.93}, {"member": "monolayer 1H-MoS₂", "r²SCAN+rVV10": 3.8, "HSE06+rVV10": 4.2, "rev-vdW-DF2": 2.79, "RPBE": 2.27}, {"member": "monolayer 1H-MoTe₂", "r²SCAN+rVV10": 2.38, "HSE06+rVV10": 2.54, "rev-vdW-DF2": 1.64, "RPBE": 1.23}, {"member": "monolayer 1H-TaS₂", "rev-vdW-DF2": 3.15, "r²SCAN+rVV10": 3.92, "RPBE": 2.81}, {"member": "monolayer 1H-WSe₂", "r²SCAN+rVV10": 3.17, "HSE06+rVV10": 3.49, "rev-vdW-DF2": 2.22, "RPBE": 1.73}, {"member": "monolayer 1H-WS₂", "r²SCAN+rVV10": 3.44, "HSE06+rVV10": 3.77, "rev-vdW-DF2": 2.51, "RPBE": 1.97}, {"member": "monolayer 1T-PtSe₂", "note": "The finer k-mesh moved r²SCAN+rVV10's binding energy from 3.51 to 3.80 eV, so it probably depends on the cell's size too. The finer k-mesh moved r²SCAN+rVV10's barrier from 0.16 to -0.06 eV, so it probably depends on the cell's size too.", "r²SCAN+rVV10": 3.8, "HSE06+rVV10": 3.68, "rev-vdW-DF2": 2.68, "RPBE": 2.18}], "agreement": {"margin": 0.1, "all methods": {"on_each_member's_sign": {"agree": 7, "disagree": 0}, "on_each_pair's_order": {"agree": 17, "disagree": 0, "too_close_to_tell": 4}}, "rev-vdW-DF2 against r²SCAN+rVV10": {"on_each_member's_sign": {"agree": 7, "disagree": 0}, "on_each_pair's_order": {"agree": 19, "disagree": 0, "too_close_to_tell": 2}, "mean_difference": -0.913, "mean_absolute_difference_as_percent_of_the_mean_size": 26.8, "mean_absolute_difference_in_changes_between_members_as_percent_of_their_mean_size": 26.6}, "RPBE against r²SCAN+rVV10": {"on_each_member's_sign": {"agree": 7, "disagree": 0}, "on_each_pair's_order": {"agree": 19, "disagree": 0, "too_close_to_tell": 2}, "mean_difference": -1.38, "mean_absolute_difference_as_percent_of_the_mean_size": 40.7, "mean_absolute_difference_in_changes_between_members_as_percent_of_their_mean_size": 37.5}, "HSE06+rVV10 against r²SCAN+rVV10": {"on_each_member's_sign": {"agree": 6, "disagree": 0}, "on_each_pair's_order": {"agree": 12, "disagree": 0, "too_close_to_tell": 3}, "mean_difference": 0.215, "mean_absolute_difference_as_percent_of_the_mean_size": 7.7, "mean_absolute_difference_in_changes_between_members_as_percent_of_their_mean_size": 35.4}}}]}